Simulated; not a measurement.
{"formula": "KFeF4", "space_group": "Cmcm", "property": "Bader charges", "method": {"name": "r²SCAN+U (U = 2.5 eV on Fe), with Bader's analysis of the density", "program": "our DFT code", "known_error": "In our tests on over 100 crystals, our DFT code's and VASP's mean charges of an element differed by 0.01 e in the median, and by about 0.3 e at most, in perchlorates, where our DFT code's match a calculation with all the electrons."}, "notes": ["A Bader charge is not an oxidation state: in a salt it's usually smaller, and in an alloy it also counts how the atoms share the space.", "Our own script averages the atoms' charges, and gives any maximum of the density on a bond between two like atoms of a non-metal or metalloid to those atoms.", "The remaining notes are on the crystal's structure and ground state.", "In our tests on five chlorides and bromides, the gap in r²SCAN with a U was up to 1.5 eV too narrow. We have tested no fluoride, whose gap may be several eV too narrow.", "r²SCAN+U can choose the wrong magnetic order, or give one to a crystal that really has none."], "values": {"mean_charges_e": {"K": 0.91, "Fe": 2.15, "F": -0.77}, "mean_basin_volumes_Å3": {"K": 19.4, "Fe": 7.2, "F": 15.4}}, "structure": {"cell": {"a": 3.942, "b": 12.135, "c": 7.661}, "sites": [["K", "4c", 0, 0.2712, 0.25], ["Fe", "4a", 0, 0, 0], ["F", "4b", 0, 0.5, 0], ["F", "4c", 0, 0.0379, 0.25], ["F", "8f", 0, 0.1518, 0.5508]], "relaxed_in": "r²SCAN+U (U = 2.5 eV on Fe)", "starting_structure": "a calculated one from the Materials Project"}, "ground_state": {"method": "r²SCAN+U", "program": "our DFT code", "energy_above_hull_meV_per_atom": 0, "magnetic_order": "antiferromagnetic"}, "notes_on_the_results": {"notes": ["The basins leave out 4% of the cell, where the density is under 0.001 electrons per bohr³."]}, "run_times": {"this_property": ["Our DFT code, r²SCAN+U single point with Bader charges (24 atoms, 120 k-points, spin-polarised): 36 s on 16 vCPUs (AMD EPYC)."]}}